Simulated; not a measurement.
{"material": "amorphous Al₀.₇Mg₀.₃O₁.₃₅ on GaSb", "family": "amorphous insulators on silicon, germanium and other cubic channels", "design": {"channel": "GaSb", "host": "Al", "guest": "Mg", "share": 0.3, "nitrogen": 0}, "what": "one periodic stack of amorphous Al₀.₇Mg₀.₃O₁.₃₅ and GaSb(001), with two interfaces", "formula": "Al56Ga48Mg24O120Sb40", "method": "A stack is periodic, with two abrupt interfaces on GaSb(001), and has no native oxide, interlayer, hydrogen or fixed charge. Both of the channel's faces end in Ga. The insulator has just enough extra anions to take the electrons of the faces' cut bonds. The insulator was melted and quenched between the faces by the learned potential PET-MAD, with every mass set to 25 u, under restraints that keep the channel whole, its back bonds free of anions, the anions apart and the film unpolarised. Then r²SCAN relaxed it for up to about eight steps at one k-point, with the channel's inner planes held, and lined up the two sides by the potentials at their atoms. The insulator's edges are medians over 6 cells of the glass alone, which PET-MAD quenched and r²SCAN relaxed. They are from PBE0 with 1/ε∞ of exact exchange, in one snapshot of PET-MAD's zero-point and 300 K vibrations. The channel's edges are HSE06's at r²SCAN's lattice, with the valence edge raised as spin–orbit coupling raises r²SCAN's. The code is our DFT code, but for the channel's lattice and spin–orbit shift and the glass's ε∞, which are VASP's.", "check_against_measurements": {"summary": "This method failed its check, against internal photoemission from one group on 12 channels and photoemission from seven groups on silicon. Between channels, a change in the insulator's conduction edge over the channel's valence edge was 0.68 eV off (root mean square), where 0.5 was allowed and predicting no change gives 0.70. A change of insulator was 0.69 eV off for electrons, against 0.64, and 0.87 for holes, against 0.92. Without silica, both were about twice as far off as predicting no change. Against internal photoemission, the conduction edges of insulators other than silica lay 0.5 eV too low on silicon, on average, and 0.5 eV too high on germanium. Barriers for holes were 0.7 eV too high on average, and Al₂O₃'s and HfO₂'s on silicon 0.9 to 2.3 eV too high. Nine of the alloy channels weren't compared, SiGe among them. The channel's gap, which the barrier for electrons subtracts, is unchecked, as are the density, the permittivity and the bonds.", "properties": {}}, "caveats": ["The potential feels no long-range field, and it sets where the ions near the interface end up, and so the interface's dipole. Melting eight pairs again in r²SCAN moved their mean barriers by up to 0.7 eV, and the standard errors leave that out.", "A stack has a gap if r²SCAN gives it over 0.3 eV at its one k-point. The others are averaged in, and the mean is unsound if they are the majority.", "By our own rule, a cell is partly crystallised if its cations' strongest Bragg peak is over half a perfect crystal's. Glassy ones have 0.15 to 0.4 of it, and some lie between.", "The hybrid's gaps of these glasses can miss those of real films by about 2 eV either way. Silica's is 9.9 eV against a measured 8.9 (Afanas'ev and Stesmans, 2000)."], "against_photoemission": "This very pair wasn't compared. In the check's Al₂O₃ on GaSb, the insulator's conduction edge over the channel's valence edge is within 0.1 eV of one group's measured value, and the barrier for holes is 1.14 eV above what follows from that group's gap of the insulator. This design may miss by another amount.", "this_stack": {"electron_barrier_ev": 2.188, "hole_barrier_ev": 4.252, "r2scan_gap_at_one_k_point_ev": 1.043}, "mean_of_all_stacks": {"electron_barrier_ev": 2.167, "hole_barrier_ev": 4.273, "percent_with_a_gap": 100.0}, "partly_crystallised": false, "strongest_bragg_peak_of_the_cations": 0.16, "mean_atom_of_the_channel_faces": {"bonds_to_insulator_anions": 1.938, "bonds_to_insulator_cations": 0.25, "bonds_along_the_face": 0.0, "share_with_under_four_bonds": 0.062}, "largest_force_left_ev_angstrom": 0.094, "quench_ps": 13.8, "structure_from_learned_potential": {"lattice_angstrom": [[12.272, 0.0, 0.0], [0.0, 12.272, 0.0], [0.0, 0.0, 33.995]], "sites_fractional": [["Ga", 0.0007, 0.9758, 0.4651], ["Ga", 0.2112, 0.2618, 0.4533], ["Ga", 0.9536, 0.4824, 0.4555], ["Ga", 0.2921, 0.8081, 0.4571], ["Ga", 0.486, 0.0118, 0.4601], ["Ga", 0.773, 0.2777, 0.4526], ["Ga", 0.5209, 0.522, 0.439], ["Ga", 0.7855, 0.796, 0.4501], ["Sb", 0.1047, 0.3859, 0.4049], ["Sb", 0.3726, 0.1462, 0.4126], ["Sb", 0.1314, 0.8846, 0.4103], ["Sb", 0.3691, 0.6431, 0.4098], ["Sb", 0.6309, 0.3723, 0.4016], ["Sb", 0.886, 0.1232, 0.4145], ["Sb", 0.6218, 0.8913, 0.4108], ["Sb", 0.875, 0.6358, 0.4075], ["Ga", 0.9976, 0.2458, 0.362], ["Ga", 0.257, 0.0108, 0.3643], ["Ga", 0.007, 0.7534, 0.3628], ["Ga", 0.2466, 0.5023, 0.3629], ["Ga", 0.4978, 0.2478, 0.3609], ["Ga", 0.7534, 0.0082, 0.3645], ["Ga", 0.5048, 0.7562, 0.3627], ["Ga", 0.7547, 0.5077, 0.3605], ["Sb", 0.125, 0.125, 0.3159], ["Sb", 0.375, 0.375, 0.3159], ["Sb", 0.125, 0.625, 0.3159], ["Sb", 0.375, 0.875, 0.3159], ["Sb", 0.625, 0.125, 0.3159], ["Sb", 0.875, 0.375, 0.3159], ["Sb", 0.625, 0.625, 0.3159], ["Sb", 0.875, 0.875, 0.3159], ["Ga", 0.0, 0.0, 0.2707], ["Ga", 0.25, 0.25, 0.2707], ["Ga", 0.0, 0.5, 0.2707], ["Ga", 0.25, 0.75, 0.2707], ["Ga", 0.5, 0.0, 0.2707], ["Ga", 0.75, 0.25, 0.2707], ["Ga", 0.5, 0.5, 0.2707], ["Ga", 0.75, 0.75, 0.2707], ["Sb", 0.125, 0.375, 0.2256], ["Sb", 0.375, 0.125, 0.2256], ["Sb", 0.125, 0.875, 0.2256], ["Sb", 0.375, 0.625, 0.2256], ["Sb", 0.625, 0.375, 0.2256], ["Sb", 0.875, 0.125, 0.2256], ["Sb", 0.625, 0.875, 0.2256], ["Sb", 0.875, 0.625, 0.2256], ["Ga", 0.0, 0.25, 0.1805], ["Ga", 0.25, 0.0, 0.1805], ["Ga", 0.0, 0.75, 0.1805], ["Ga", 0.25, 0.5, 0.1805], ["Ga", 0.5, 0.25, 0.1805], ["Ga", 0.75, 0.0, 0.1805], ["Ga", 0.5, 0.75, 0.1805], ["Ga", 0.75, 0.5, 0.1805], ["Sb", 0.125, 0.125, 0.1354], ["Sb", 0.375, 0.375, 0.1354], ["Sb", 0.125, 0.625, 0.1354], ["Sb", 0.375, 0.875, 0.1354], ["Sb", 0.625, 0.125, 0.1354], ["Sb", 0.875, 0.375, 0.1354], ["Sb", 0.625, 0.625, 0.1354], ["Sb", 0.875, 0.875, 0.1354], ["Ga", 0.0034, 0.9948, 0.0885], ["Ga", 0.2468, 0.2558, 0.0925], ["Ga", 0.9971, 0.5006, 0.0888], ["Ga", 0.243, 0.7582, 0.0894], ["Ga", 0.5, 0.0007, 0.0906], ["Ga", 0.7531, 0.2488, 0.0887], ["Ga", 0.4998, 0.5003, 0.0888], ["Ga", 0.7479, 0.7525, 0.0928], ["Sb", 0.1319, 0.3789, 0.0461], ["Sb", 0.371, 0.131, 0.0482], ["Sb", 0.1195, 0.8743, 0.0378], ["Sb", 0.3774, 0.6401, 0.0481], ["Sb", 0.6279, 0.3733, 0.0423], ["Sb", 0.8807, 0.1203, 0.0425], ["Sb", 0.626, 0.8733, 0.0467], ["Sb", 0.8669, 0.6364, 0.0452], ["Ga", 0.0473, 0.2161, 0.0044], ["Ga", 0.2513, 0.0145, 0.9998], ["Ga", 0.9555, 0.7779, 0.9937], ["Ga", 0.2404, 0.5313, 0.005], ["Ga", 0.4951, 0.243, 0.9994], ["Ga", 0.7627, 0.9789, 0.9999], ["Ga", 0.5174, 0.7352, 0.9986], ["Ga", 0.7169, 0.5412, 0.0009], ["O", 0.3851, 0.9144, 0.482], ["O", 0.1189, 0.2696, 0.6268], ["O", 0.4083, 0.6561, 0.8488], ["O", 0.2312, 0.2835, 0.8429], ["Al", 0.459, 0.7613, 0.5769], ["Al", 0.0458, 0.1784, 0.5966], ["O", 0.4639, 0.7972, 0.7983], ["Al", 0.2072, 0.1462, 0.9257], ["Al", 0.0532, 0.328, 0.9243], ["Al", 0.7733, 0.2088, 0.6084], ["Al", 0.6596, 0.3571, 0.7139], ["O", 0.5638, 0.2545, 0.7037], ["O", 0.5275, 0.3597, 0.6276], ["O", 0.2625, 0.0964, 0.648], ["Al", 0.0678, 0.5451, 0.5815], ["Al", 0.0351, 0.3819, 0.7875], ["O", 0.803, 0.515, 0.9564], ["O", 0.7567, 0.3466, 0.6096], ["Al", 0.659, 0.4234, 0.6327], ["O", 0.5474, 0.765, 0.5337], ["Al", 0.3149, 0.7922, 0.6868], ["O", 0.5414, 0.1379, 0.9623], ["Al", 0.4521, 0.5173, 0.862], ["O", 0.1464, 0.4462, 0.5601], ["O", 0.0509, 0.0321, 0.6005], ["O", 0.1718, 0.8223, 0.9387], ["O", 0.1024, 0.203, 0.551], ["O", 0.2917, 0.3073, 0.683], ["O", 0.9781, 0.2976, 0.9665], ["O", 0.9306, 0.8426, 0.727], ["O", 0.0442, 0.2794, 0.7071], ["O", 0.0429, 0.5158, 0.4948], ["Mg", 0.0786, 0.8492, 0.6882], ["Mg", 0.8517, 0.8147, 0.5314], ["O", 0.1271, 0.0723, 0.8303], ["O", 0.6827, 0.9663, 0.9529], ["O", 0.6822, 0.1284, 0.7611], ["Al", 0.7854, 0.5984, 0.5816], ["Mg", 0.4511, 0.3471, 0.6808], ["Al", 0.2027, 0.8485, 0.7716], ["Al", 0.9208, 0.987, 0.7212], ["Mg", 0.517, 0.9697, 0.9565], ["Al", 0.6358, 0.6597, 0.515], ["Mg", 0.7117, 0.1471, 0.702], ["Mg", 0.7102, 0.6212, 0.6796], ["Al", 0.3232, 0.3694, 0.9361], ["Al", 0.4729, 0.2561, 0.5941], ["O", 0.7072, 0.2885, 0.923], ["O", 0.3302, 0.7042, 0.5785], ["O", 0.6702, 0.9644, 0.8206], ["O", 0.1618, 0.1307, 0.9757], ["O", 0.2685, 0.5715, 0.5049], ["Al", 0.6165, 0.1776, 0.5301], ["Al", 0.2545, 0.2346, 0.6401], ["O", 0.4376, 0.7603, 0.7106], ["O", 0.1772, 0.3832, 0.7713], ["O", 0.9402, 0.3766, 0.8998], ["O", 0.7452, 0.5492, 0.6284], ["O", 0.3299, 0.2753, 0.5989], ["Al", 0.1509, 0.1067, 0.5171], ["O", 0.3541, 0.4728, 0.8989], ["O", 0.3642, 0.8997, 0.6575], ["O", 0.7684, 0.3642, 0.8444], ["Al", 0.7097, 0.8334, 0.8397], ["O", 0.6054, 0.9568, 0.6569], ["O", 0.0761, 0.8912, 0.7849], ["O", 0.0714, 0.5416, 0.6348], ["O", 0.9769, 0.4699, 0.8261], ["O", 0.545, 0.7446, 0.6156], ["Al", 0.9002, 0.5915, 0.8323], ["O", 0.5869, 0.6032, 0.9814], ["O", 0.8358, 0.5882, 0.8786], ["O", 0.0132, 0.012, 0.6813], ["O", 0.7426, 0.7401, 0.4984], ["O", 0.9219, 0.5483, 0.5859], ["O", 0.3161, 0.872, 0.8697], ["O", 0.8868, 0.8818, 0.478], ["Al", 0.3475, 0.7809, 0.8301], ["Al", 0.7017, 0.2549, 0.8712], ["O", 0.0944, 0.2066, 0.9005], ["Al", 0.027, 0.019, 0.7985], ["Mg", 0.6906, 0.5286, 0.8591], ["O", 0.7858, 0.1484, 0.8618], ["O", 0.7792, 0.5577, 0.8048], ["Mg", 0.3874, 0.2407, 0.8603], ["O", 0.1491, 0.6181, 0.9795], ["Al", 0.9266, 0.7911, 0.6138], ["O", 0.4876, 0.1142, 0.6092], ["Mg", 0.1034, 0.1368, 0.7172], ["O", 0.6, 0.6741, 0.7684], ["O", 0.4041, 0.4, 0.8266], ["Al", 0.8454, 0.6307, 0.9277], ["O", 0.2898, 0.9383, 0.798], ["O", 0.5547, 0.2375, 0.8755], ["O", 0.56, 0.5415, 0.8997], ["O", 0.2566, 0.0974, 0.7404], ["O", 0.1473, 0.6322, 0.8935], ["O", 0.5084, 0.8018, 0.9503], ["Al", 0.5347, 0.6788, 0.8197], ["O", 0.9272, 0.4418, 0.6751], ["Mg", 0.3527, 0.0159, 0.6078], ["Al", 0.9153, 0.3405, 0.7111], ["O", 0.1404, 0.1382, 0.4678], ["O", 0.4234, 0.9058, 0.5644], ["Al", 0.3039, 0.9171, 0.5321], ["O", 0.643, 0.9402, 0.5802], ["Al", 0.0759, 0.9305, 0.5649], ["Al", 0.1163, 0.2053, 0.8486], ["O", 0.9158, 0.3871, 0.7602], ["O", 0.0081, 0.2727, 0.8243], ["Al", 0.9145, 0.3588, 0.8513], ["Al", 0.1399, 0.6084, 0.6752], ["O", 0.5914, 0.5526, 0.4838], ["O", 0.8933, 0.6818, 0.6551], ["Mg", 0.8361, 0.362, 0.9437], ["Al", 0.6129, 0.0136, 0.7753], ["Mg", 0.5133, 0.8262, 0.6615], ["Al", 0.116, 0.6937, 0.9384], ["O", 0.6967, 0.5575, 0.5457], ["O", 0.2436, 0.7964, 0.5091], ["Al", 0.9115, 0.5407, 0.6395], ["Al", 0.6204, 0.0552, 0.6151], ["O", 0.2223, 0.8592, 0.7193], ["Al", 0.7433, 0.6638, 0.7724], ["O", 0.5174, 0.2665, 0.5464], ["Al", 0.6886, 0.9094, 0.6958], ["O", 0.9723, 0.8362, 0.5657], ["Al", 0.2131, 0.5081, 0.8896], ["O", 0.7805, 0.9029, 0.8793], ["O", 0.9888, 0.6922, 0.8196], ["Mg", 0.1344, 0.6516, 0.8337], ["Mg", 0.693, 0.827, 0.617], ["O", 0.6775, 0.775, 0.6794], ["Al", 0.7728, 0.8723, 0.9306], ["O", 0.9108, 0.1634, 0.617], ["O", 0.0683, 0.8023, 0.6328], ["O", 0.8294, 0.4093, 0.4729], ["Al", 0.5702, 0.2419, 0.9276], ["Al", 0.5556, 0.9226, 0.5411], ["O", 0.2021, 0.5058, 0.8382], ["O", 0.1807, 0.4897, 0.6982], ["Al", 0.3421, 0.0671, 0.7809], ["Al", 0.2624, 0.3964, 0.8149], ["O", 0.9674, 0.6987, 0.9449], ["Al", 0.7928, 0.0201, 0.8448], ["O", 0.2357, 0.7361, 0.8018], ["Mg", 0.4931, 0.4991, 0.9513], ["O", 0.8094, 0.6408, 0.7281], ["Al", 0.2463, 0.6743, 0.5369], ["O", 0.6293, 0.3723, 0.7649], ["Al", 0.9406, 0.0233, 0.6348], ["Mg", 0.7727, 0.4045, 0.7863], ["O", 0.6879, 0.2631, 0.4969], ["O", 0.9911, 0.0766, 0.7535], ["O", 0.2236, 0.0283, 0.8983], ["Al", 0.919, 0.7091, 0.7062], ["O", 0.6963, 0.1434, 0.5713], ["O", 0.8673, 0.8888, 0.9722], ["O", 0.3455, 0.9674, 0.9594], ["O", 0.133, 0.6682, 0.5705], ["O", 0.7874, 0.0044, 0.7082], ["O", 0.343, 0.4579, 0.9762], ["O", 0.5653, 0.0398, 0.5089], ["O", 0.7441, 0.7326, 0.9318], ["O", 0.1729, 0.4061, 0.9245], ["O", 0.3486, 0.1077, 0.8317], ["Mg", 0.5919, 0.6996, 0.9155], ["O", 0.0599, 0.6864, 0.7069], ["Al", 0.5218, 0.7863, 0.7503], ["O", 0.8562, 0.9087, 0.6324], ["O", 0.6206, 0.7351, 0.8568], ["Mg", 0.0836, 0.3872, 0.6643], ["Al", 0.2581, 0.3957, 0.7237], ["Mg", 0.9357, 0.8214, 0.793], ["O", 0.3928, 0.4154, 0.7392], ["O", 0.2419, 0.7013, 0.6563], ["O", 0.4847, 0.3377, 0.9515], ["Al", 0.2706, 0.9028, 0.9198], ["O", 0.7836, 0.2902, 0.7086], ["O", 0.8003, 0.7399, 0.5849], ["O", 0.4797, 0.075, 0.7694], ["Mg", 0.4967, 0.4498, 0.7804], ["O", 0.6076, 0.9003, 0.7416], ["Al", 0.1715, 0.47, 0.5082], ["Mg", 0.2238, 0.3083, 0.5576], ["O", 0.7083, 0.1357, 0.6453], ["O", 0.7833, 0.7763, 0.8008], ["Mg", 0.694, 0.4285, 0.5088], ["Mg", 0.5535, 0.2159, 0.7582], ["Al", 0.259, 0.0026, 0.8473], ["O", 0.3188, 0.2339, 0.9188], ["O", 0.6386, 0.4692, 0.6841], ["O", 0.2098, 0.8838, 0.5777], ["O", 0.2321, 0.3408, 0.4988], ["Mg", 0.3091, 0.02, 0.6929], ["O", 0.9049, 0.9749, 0.8187], ["O", 0.5594, 0.5352, 0.8242], ["Al", 0.1934, 0.7593, 0.6067], ["O", 0.0619, 0.9909, 0.5168], ["O", 0.2712, 0.0546, 0.5371]]}, "structure_after_r2scan": {"lattice_angstrom": [[12.272, 0.0, 0.0], [0.0, 12.272, 0.0], [0.0, 0.0, 33.995]], "sites_fractional": [["Ga", 0.9977, 0.9673, 0.4631], ["Ga", 0.2124, 0.2528, 0.4515], ["Ga", 0.9546, 0.4765, 0.4541], ["Ga", 0.2926, 0.7982, 0.455], ["Ga", 0.4859, 0.0024, 0.4585], ["Ga", 0.7721, 0.2715, 0.4504], ["Ga", 0.5195, 0.5137, 0.4375], ["Ga", 0.7828, 0.7899, 0.4486], ["Sb", 0.1043, 0.3808, 0.4043], ["Sb", 0.3747, 0.142, 0.4127], ["Sb", 0.1323, 0.8799, 0.41], ["Sb", 0.3703, 0.6377, 0.4086], ["Sb", 0.6316, 0.3679, 0.3999], ["Sb", 0.8866, 0.1188, 0.4139], ["Sb", 0.6217, 0.8873, 0.4097], ["Sb", 0.8768, 0.6332, 0.4073], ["Ga", 0.996, 0.2431, 0.3612], ["Ga", 0.2559, 0.0092, 0.3644], ["Ga", 0.0074, 0.7523, 0.3624], ["Ga", 0.2447, 0.4997, 0.3627], ["Ga", 0.4958, 0.2454, 0.3601], ["Ga", 0.7534, 0.0071, 0.364], ["Ga", 0.5041, 0.754, 0.3621], ["Ga", 0.7551, 0.508, 0.3605], ["Sb", 0.125, 0.125, 0.3159], ["Sb", 0.375, 0.375, 0.3159], ["Sb", 0.125, 0.625, 0.3159], ["Sb", 0.375, 0.875, 0.3159], ["Sb", 0.625, 0.125, 0.3159], ["Sb", 0.875, 0.375, 0.3159], ["Sb", 0.625, 0.625, 0.3159], ["Sb", 0.875, 0.875, 0.3159], ["Ga", 0.0, 0.0, 0.2707], ["Ga", 0.25, 0.25, 0.2707], ["Ga", 0.0, 0.5, 0.2707], ["Ga", 0.25, 0.75, 0.2707], ["Ga", 0.5, 0.0, 0.2707], ["Ga", 0.75, 0.25, 0.2707], ["Ga", 0.5, 0.5, 0.2707], ["Ga", 0.75, 0.75, 0.2707], ["Sb", 0.125, 0.375, 0.2256], ["Sb", 0.375, 0.125, 0.2256], ["Sb", 0.125, 0.875, 0.2256], ["Sb", 0.375, 0.625, 0.2256], ["Sb", 0.625, 0.375, 0.2256], ["Sb", 0.875, 0.125, 0.2256], ["Sb", 0.625, 0.875, 0.2256], ["Sb", 0.875, 0.625, 0.2256], ["Ga", 0.0, 0.25, 0.1805], ["Ga", 0.25, 0.0, 0.1805], ["Ga", 0.0, 0.75, 0.1805], ["Ga", 0.25, 0.5, 0.1805], ["Ga", 0.5, 0.25, 0.1805], ["Ga", 0.75, 0.0, 0.1805], ["Ga", 0.5, 0.75, 0.1805], ["Ga", 0.75, 0.5, 0.1805], ["Sb", 0.125, 0.125, 0.1354], ["Sb", 0.375, 0.375, 0.1354], ["Sb", 0.125, 0.625, 0.1354], ["Sb", 0.375, 0.875, 0.1354], ["Sb", 0.625, 0.125, 0.1354], ["Sb", 0.875, 0.375, 0.1354], ["Sb", 0.625, 0.625, 0.1354], ["Sb", 0.875, 0.875, 0.1354], ["Ga", 0.0044, 0.9916, 0.0879], ["Ga", 0.2479, 0.2545, 0.0922], ["Ga", 0.9981, 0.4987, 0.0884], ["Ga", 0.245, 0.7552, 0.0886], ["Ga", 0.5011, 0.9991, 0.0902], ["Ga", 0.7549, 0.2468, 0.0878], ["Ga", 0.5007, 0.4986, 0.0886], ["Ga", 0.7498, 0.7503, 0.0918], ["Sb", 0.1303, 0.3736, 0.0451], ["Sb", 0.3695, 0.1258, 0.0471], ["Sb", 0.1183, 0.8678, 0.0365], ["Sb", 0.377, 0.6342, 0.0464], ["Sb", 0.6259, 0.3683, 0.0411], ["Sb", 0.8797, 0.1137, 0.041], ["Sb", 0.6236, 0.8682, 0.0451], ["Sb", 0.8661, 0.6311, 0.0435], ["Ga", 0.0466, 0.2082, 0.0036], ["Ga", 0.2511, 0.0066, 0.9988], ["Ga", 0.9556, 0.77, 0.9916], ["Ga", 0.2413, 0.5213, 0.0034], ["Ga", 0.4949, 0.2345, 0.9983], ["Ga", 0.7624, 0.9705, 0.9978], ["Ga", 0.518, 0.7276, 0.9963], ["Ga", 0.717, 0.5327, 0.9991], ["O", 0.3858, 0.9035, 0.479], ["O", 0.1206, 0.2542, 0.6244], ["O", 0.407, 0.6421, 0.8464], ["O", 0.2299, 0.2665, 0.8403], ["Al", 0.4602, 0.7496, 0.5744], ["Al", 0.0464, 0.1641, 0.5943], ["O", 0.4632, 0.782, 0.7959], ["Al", 0.2075, 0.1347, 0.9243], ["Al", 0.0518, 0.3143, 0.9225], ["Al", 0.7741, 0.1958, 0.6057], ["Al", 0.6582, 0.3413, 0.712], ["O", 0.5619, 0.2397, 0.7017], ["O", 0.5285, 0.3453, 0.6253], ["O", 0.2651, 0.0801, 0.6462], ["Al", 0.0685, 0.5326, 0.5797], ["Al", 0.0332, 0.3659, 0.7856], ["O", 0.8028, 0.5039, 0.9547], ["O", 0.7565, 0.3337, 0.606], ["Al", 0.6601, 0.4084, 0.6306], ["O", 0.5477, 0.7555, 0.5309], ["Al", 0.3159, 0.7751, 0.6849], ["O", 0.5413, 0.1272, 0.9617], ["Al", 0.4509, 0.5037, 0.8603], ["O", 0.1474, 0.4332, 0.5587], ["O", 0.0515, 0.0184, 0.5983], ["O", 0.1708, 0.8114, 0.937], ["O", 0.1014, 0.1899, 0.5485], ["O", 0.2908, 0.292, 0.6813], ["O", 0.9779, 0.2869, 0.965], ["O", 0.9309, 0.8279, 0.7239], ["O", 0.0416, 0.2631, 0.7042], ["O", 0.0449, 0.5049, 0.4935], ["Mg", 0.0778, 0.8341, 0.6864], ["Mg", 0.8498, 0.8064, 0.5299], ["O", 0.1266, 0.056, 0.8287], ["O", 0.6817, 0.9553, 0.9507], ["O", 0.6796, 0.1121, 0.7582], ["Al", 0.7859, 0.5852, 0.5799], ["Mg", 0.4507, 0.3347, 0.679], ["Al", 0.2021, 0.8333, 0.7698], ["Al", 0.9204, 0.9723, 0.7191], ["Mg", 0.5168, 0.9599, 0.9558], ["Al", 0.6369, 0.6497, 0.5132], ["Mg", 0.7093, 0.1317, 0.6994], ["Mg", 0.7087, 0.6054, 0.6781], ["Al", 0.3236, 0.3577, 0.9345], ["Al", 0.4736, 0.2412, 0.5923], ["O", 0.7077, 0.2741, 0.9213], ["O", 0.3314, 0.6933, 0.576], ["O", 0.6698, 0.9494, 0.8182], ["O", 0.1623, 0.1224, 0.9743], ["O", 0.2698, 0.5591, 0.5029], ["Al", 0.6172, 0.1674, 0.5278], ["Al", 0.2553, 0.2182, 0.6386], ["O", 0.4385, 0.7423, 0.7083], ["O", 0.1759, 0.368, 0.7693], ["O", 0.9379, 0.36, 0.8977], ["O", 0.7458, 0.5352, 0.6265], ["O", 0.3307, 0.26, 0.5975], ["Al", 0.1499, 0.0957, 0.5138], ["O", 0.3521, 0.4596, 0.8966], ["O", 0.3646, 0.8825, 0.6553], ["O", 0.7663, 0.3495, 0.8425], ["Al", 0.7097, 0.8188, 0.8377], ["O", 0.6073, 0.9412, 0.6542], ["O", 0.0752, 0.8762, 0.7823], ["O", 0.0716, 0.5277, 0.6329], ["O", 0.9732, 0.4524, 0.824], ["O", 0.5472, 0.7322, 0.6126], ["Al", 0.8997, 0.5754, 0.8309], ["O", 0.5872, 0.5958, 0.9789], ["O", 0.8355, 0.5749, 0.8771], ["O", 0.0133, 0.9981, 0.6792], ["O", 0.7441, 0.7292, 0.4965], ["O", 0.9224, 0.535, 0.5839], ["O", 0.3147, 0.8579, 0.8681], ["O", 0.8824, 0.8769, 0.4763], ["Al", 0.3468, 0.7677, 0.828], ["Al", 0.701, 0.2403, 0.8697], ["O", 0.094, 0.1928, 0.8987], ["Al", 0.0262, 0.0034, 0.7968], ["Mg", 0.6896, 0.5158, 0.8575], ["O", 0.7856, 0.135, 0.8588], ["O", 0.7786, 0.5437, 0.8031], ["Mg", 0.3861, 0.2254, 0.8587], ["O", 0.1494, 0.6055, 0.977], ["Al", 0.9285, 0.7781, 0.6113], ["O", 0.4896, 0.0989, 0.6067], ["Mg", 0.1013, 0.122, 0.7161], ["O", 0.6004, 0.6587, 0.7664], ["O", 0.4021, 0.3864, 0.8244], ["Al", 0.8455, 0.6193, 0.9262], ["O", 0.2891, 0.9222, 0.7964], ["O", 0.554, 0.223, 0.8741], ["O", 0.5583, 0.5285, 0.898], ["O", 0.2539, 0.0799, 0.7388], ["O", 0.1466, 0.62, 0.8916], ["O", 0.5078, 0.7924, 0.9477], ["Al", 0.5339, 0.6642, 0.8178], ["O", 0.9265, 0.427, 0.6726], ["Mg", 0.3573, 0.9984, 0.6076], ["Al", 0.9138, 0.3257, 0.7087], ["O", 0.1381, 0.1298, 0.4646], ["O", 0.4244, 0.8945, 0.5621], ["Al", 0.3044, 0.9059, 0.5301], ["O", 0.6454, 0.9275, 0.5776], ["Al", 0.0765, 0.9181, 0.5624], ["Al", 0.1148, 0.1895, 0.8469], ["O", 0.9148, 0.3722, 0.7577], ["O", 0.0065, 0.2556, 0.822], ["Al", 0.9122, 0.3409, 0.8494], ["Al", 0.1407, 0.5932, 0.6731], ["O", 0.5935, 0.5445, 0.4813], ["O", 0.8946, 0.6687, 0.6526], ["Mg", 0.8358, 0.3495, 0.9427], ["Al", 0.6112, 0.9977, 0.7732], ["Mg", 0.5151, 0.8097, 0.6595], ["Al", 0.1155, 0.6825, 0.9365], ["O", 0.6971, 0.5469, 0.5437], ["O", 0.2451, 0.785, 0.5068], ["Al", 0.9124, 0.5273, 0.6376], ["Al", 0.6222, 0.0405, 0.6127], ["O", 0.2238, 0.8438, 0.7172], ["Al", 0.7436, 0.6493, 0.7705], ["O", 0.5156, 0.2524, 0.5443], ["Al", 0.6887, 0.8939, 0.6938], ["O", 0.9733, 0.8235, 0.563], ["Al", 0.211, 0.495, 0.888], ["O", 0.779, 0.8896, 0.8773], ["O", 0.9883, 0.675, 0.8173], ["Mg", 0.1341, 0.6371, 0.8318], ["Mg", 0.6952, 0.8146, 0.615], ["O", 0.6773, 0.7595, 0.6774], ["Al", 0.7721, 0.8609, 0.9288], ["O", 0.9111, 0.1495, 0.6143], ["O", 0.0695, 0.7899, 0.6305], ["O", 0.83, 0.4019, 0.4702], ["Al", 0.5702, 0.2292, 0.9263], ["Al", 0.5568, 0.9116, 0.5389], ["O", 0.1993, 0.4905, 0.8366], ["O", 0.1815, 0.4744, 0.6958], ["Al", 0.3408, 0.0509, 0.7793], ["Al", 0.2602, 0.3814, 0.8134], ["O", 0.9671, 0.6885, 0.9431], ["Al", 0.7919, 0.0057, 0.8427], ["O", 0.2355, 0.7208, 0.7996], ["Mg", 0.4936, 0.4878, 0.9506], ["O", 0.8098, 0.6251, 0.7261], ["Al", 0.2473, 0.6625, 0.5347], ["O", 0.6288, 0.3575, 0.7629], ["Al", 0.9413, 0.0098, 0.6327], ["Mg", 0.7719, 0.3902, 0.7846], ["O", 0.6859, 0.2551, 0.4943], ["O", 0.9895, 0.0609, 0.7519], ["O", 0.2258, 0.0168, 0.8969], ["Al", 0.9192, 0.6937, 0.704], ["O", 0.6991, 0.1308, 0.568], ["O", 0.8667, 0.88, 0.97], ["O", 0.345, 0.9573, 0.9585], ["O", 0.1344, 0.6553, 0.5685], ["O", 0.7874, 0.9898, 0.7052], ["O", 0.3434, 0.4472, 0.9743], ["O", 0.5662, 0.0286, 0.5066], ["O", 0.7442, 0.721, 0.9301], ["O", 0.1716, 0.3927, 0.9226], ["O", 0.3495, 0.0919, 0.8298], ["Mg", 0.5919, 0.6867, 0.9143], ["O", 0.0601, 0.6711, 0.7045], ["Al", 0.5222, 0.7701, 0.7483], ["O", 0.8573, 0.8953, 0.6295], ["O", 0.6211, 0.7199, 0.8546], ["Mg", 0.0838, 0.3715, 0.6624], ["Al", 0.258, 0.3812, 0.722], ["Mg", 0.9359, 0.8058, 0.792], ["O", 0.3935, 0.4014, 0.7365], ["O", 0.2423, 0.686, 0.6539], ["O", 0.4849, 0.3265, 0.9496], ["Al", 0.2713, 0.8911, 0.9187], ["O", 0.7822, 0.275, 0.7057], ["O", 0.8017, 0.7268, 0.5826], ["O", 0.4775, 0.0578, 0.7665], ["Mg", 0.4959, 0.4356, 0.7784], ["O", 0.6062, 0.8852, 0.739], ["Al", 0.1729, 0.4576, 0.5072], ["Mg", 0.2236, 0.2944, 0.5567], ["O", 0.7082, 0.123, 0.6424], ["O", 0.7828, 0.7625, 0.7984], ["Mg", 0.695, 0.4201, 0.5064], ["Mg", 0.5515, 0.2, 0.7563], ["Al", 0.2589, 0.9882, 0.846], ["O", 0.319, 0.2224, 0.9169], ["O", 0.6384, 0.4533, 0.682], ["O", 0.2107, 0.8721, 0.5753], ["O", 0.2328, 0.3284, 0.4976], ["Mg", 0.3043, 0.001, 0.6916], ["O", 0.9046, 0.9589, 0.8172], ["O", 0.5582, 0.5206, 0.8224], ["Al", 0.1943, 0.7473, 0.6047], ["O", 0.0608, 0.9799, 0.5143], ["O", 0.2708, 0.0429, 0.5323]]}, "definitions": "The barrier for holes is the channel's valence edge less the insulator's, and that for electrons is the insulator's conduction edge less the channel's. By our own rule, the glass's valence edge passes over one filled level for every 20 anions, which in oxides usually puts it 0.2 to 0.7 eV under the highest, and with nitrogen can put it further. Its conduction edge passes over up to as many empty levels that are spread over fewer than ten atoms.", "run_times": ["r²SCAN and HSE06 on the channel's crystal in our DFT code (8 atoms): 64 s on 16 vCPUs (AMD EPYC).", "melt, quench and vibrations of the glass with PET-MAD, 6 runs (127 atoms): 1,155 to 2,069 s each on 4 vCPUs (AMD EPYC, Intel Xeon).", "r²SCAN relaxation of the glass in our DFT code, 6 runs (127 atoms): 81 to 301 s each on 16 vCPUs (AMD EPYC, Intel Xeon).", "levels of the glass in our DFT code, once with HSE06 and twice with dielectric-dependent PBE0, 6 runs (127 atoms): 262 to 543 s each on 16 vCPUs (Intel Xeon).", "melt and quench of the insulator on the channel with PET-MAD, 10 runs (288 atoms): 866 to 2,105 s each on 16 vCPUs (AMD EPYC, Intel Xeon).", "r²SCAN relaxation of the stack in our DFT code, 10 runs (288 atoms): 220 to 825 s each on 16 vCPUs (AMD EPYC, Intel Xeon)."]}